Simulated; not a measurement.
{"formula": "CoRh2", "space_group": "P-3m1", "property": "relaxed structure and formation energy", "method": {"name": "r²SCAN", "program": "dft", "known_error": "On magnetic metals in our tests, it missed measured formation enthalpies by 0.08 eV per atom and volumes by 2% on average. Its competing phases and elements may have used any of our builds. Put on one zero, their energies agreed within 0.13 meV per atom in nine of ten, but about one magnetic run in fifty ended in another state."}, "notes": ["A learned potential took the relaxation's first steps, and DFT finished it. No distortion of lower symmetry was looked for, except any that an order of spins or orbitals brings, so the crystal may be unstable against one.", "The hull is built from a list of measured and predicted phases of these elements, in the same method. Most of those were relaxed by a learned potential and then loosely by DFT, which in a few left the potential's cell as it was.", "In our tests the cohesive energies of 22 transition metals missed by 0.4 eV per atom on average, and a compound carries its elements' errors in proportion.", "The states at the Fermi level are averaged over about 0.1 eV.", "The formation energy is relative to ferromagnetic fcc Co (lower in r²SCAN than its usual form) and fcc Rh.", "Our list of phases has no other structure of this formula, so none was compared.", "r²SCAN puts the magnetic metals Cr, Fe and Co too low in energy beside many of their compounds, so one that has been made can seem unstable, most of all where that element is among its competing phases. In our tests, the formation energies of CoSb, Co₂P, Zr₂Co, HfCo₂, FeGe, FeSi and Cr₃Si lay about 0.1 to 0.2 eV per atom above measured ones, but those of Pt's alloys with Cr or Fe (CrPt₃, FePt, FePt₃ and Fe₃Pt) lay about as far below.", "r²SCAN can give a metal moments that are too large, or that the real one lacks, and can choose the wrong order."], "values": {"formation_energy_eV_per_atom": 0.037, "energy_above_hull_meV_per_atom": 55, "cohesive_energy_eV_per_atom": 5.17, "band_gap_eV": 0.0, "states_at_fermi_level_per_eV_per_atom": 1.18, "unenhanced_sommerfeld_coefficient_mJ_per_K2_per_mol_of_atoms": 2.78, "density_g_per_cm3": 11.29, "volume_Å3_per_atom": 12.98, "magnetic_order": "antiferromagnetic", "kind_of_order_is_decided_in_this_method": true, "net_moment_μB_per_formula_unit": 0.0, "dimensions_of_bonding": 3, "is_polar": false, "nearest_neighbours_Å": {"Co–Rh": 2.56}, "neighbours": {"Co": "6 Rh at 2.56 Å and 6 Co at 2.65 Å [cuboctahedron]", "Rh": "3 Co at 2.56 Å and 9 Rh (6 at 2.65 and 3 at 2.75 Å) [cuboctahedron]"}, "lowest_mixture_of_other_formulas": [{"formula": "Co7Rh6", "space_group": "R-3m", "share_of_atoms": 0.619, "formation_energy_eV_per_atom": -0.029, "structure_is_from": "our own calculations"}, {"formula": "Rh", "share_of_atoms": 0.381}], "energy_above_that_mixture_meV_per_atom": 55}, "structure": {"cell": {"a": 2.651, "c": 6.399}, "sites": [["Co", "1a", 0, 0, 0], ["Rh", "2d", "1/3", "2/3", 0.3214]], "relaxed_in": "r²SCAN", "before_relaxation": {"source": "a calculated one from the Alexandria database", "space_group": "P-3m1", "cell": {"a": 2.672, "c": 6.444}, "sites": [["Co", "1a", 0, 0, 0], ["Rh", "2d", "1/3", "2/3", 0.3225]]}}, "run_times": {"relaxation_and_ground_state": ["The learned potential PET-OMat, first guess at the structure, which DFT may not use (3 atoms): 7 s on 4 vCPUs (AMD EPYC).", "r²SCAN single point, 12 runs: from 5 s (3 atoms, 243 k-points, spin-polarised) to 34 s (6 atoms, 576 k-points, spin-polarised, light settings) on 4 vCPUs (Intel Xeon), summing to 2.6 min.", "r²SCAN single point, 3 runs (12 atoms, 288 k-points, spin-polarised, light settings): 13 to 16 s each on 16 vCPUs (Intel Xeon), summing to 44 s.", "r²SCAN relaxation (3 atoms, 1,125 k-points, spin-polarised, 6 steps): 23 s on 4 vCPUs (Intel Xeon).", "r²SCAN relaxation, 3 runs (spin-polarised): from 6 s (6 atoms, 576 k-points, 5 steps) to 30 s (12 atoms, 240 k-points, 6 steps) on 16 vCPUs (Intel Xeon), summing to 65 s.", "r²SCAN single point with band energies (6 atoms, 1,444 k-points, bands at 308 k-points, spin-polarised): 16 s on 16 vCPUs (Intel Xeon).", "Together these used 46 vCPU-minutes."]}}